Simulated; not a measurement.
{"formula": "Rb2CdSnO4", "space_group": "I-4", "property": "Bader charges", "method": {"name": "r²SCAN, with Bader's analysis of the density", "program": "our DFT code", "known_error": "In our tests on over 100 crystals, our DFT code's and VASP's mean charges of an element differed by 0.01 e in the median, and by about 0.3 e at most, in perchlorates, where our DFT code's match a calculation with all the electrons."}, "notes": ["A Bader charge is not an oxidation state: in a salt it's usually smaller, and in an alloy it also counts how the atoms share the space.", "Our own script averages the atoms' charges, and gives any maximum of the density on a bond between two like atoms of a non-metal or metalloid to those atoms.", "The values leave out spin–orbit coupling.", "The remaining notes are on the crystal's structure and ground state.", "The gap of an oxide of Zn, Cd, In or tetravalent Sn in r²SCAN is often half the real one."], "values": {"mean_charges_e": {"Rb": 0.85, "Cd": 1.23, "Sn": 2.31, "O": -1.31}, "mean_basin_volumes_Å3": {"Rb": 25.4, "Cd": 18.3, "Sn": 14.1, "O": 17.9}}, "structure": {"cell": {"a": 6.238, "c": 7.967}, "sites": [["Rb", "2a", 0, 0, 0], ["Rb", "2c", 0, 0.5, 0.25], ["Cd", "2b", 0, 0, 0.5], ["Sn", "2d", 0, 0.5, 0.75], ["O", "8g", 0.1486, 0.2749, 0.6227]], "relaxed_in": "r²SCAN", "starting_structure": "a calculated one, made by putting other elements into a structure from the Materials Project or the Crystallography Open Database and relaxing it with the learned potential PET-OMat"}, "ground_state": {"method": "r²SCAN", "program": "our DFT code", "energy_above_hull_meV_per_atom": 47, "magnetic_order": "none"}, "notes_on_the_results": {"notes": ["The remaining notes are on the crystal's structure and ground state.", "The crystal's relaxation began in space group C2 with 8 atoms in the primitive cell, and ended within 0.03 Å of the higher symmetry of space group I-4."]}, "run_times": {"this_property": ["Our DFT code, r²SCAN single point with Bader charges (8 atoms, 294 k-points): 46 s on 4 vCPUs (Intel Xeon)."]}}